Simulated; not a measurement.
{"formula": "AgTeO2F", "space_group": "P2_1/m", "property": "effective masses", "method": {"name": "r²SCAN+rVV10 without spin–orbit coupling or phonons, as the bare bands' conductivity masses, averaged over each edge's carriers at 300 K", "program": "The DFT code and BoltzTraP2 26.3.1"}, "notes": ["A carrier's mass is the harmonic mean over directions.", "The distance to the next band is the least at one k-point, among the states within 0.1 eV of the edge.", "Spin–orbit coupling on its heavy atoms can change the masses markedly.", "Values are capped at 50 mₑ. A heavier mass is only rough, and the interpolation's noise can make it far too light.", "Coordinates of k are in the reciprocal axes of the conventional cell.", "The remaining notes are on the crystal's structure and ground state.", "r²SCAN+rVV10 puts Cu's and Ag's filled d levels too high, so such a compound's gap is typically 0.8 to 1.5 eV too narrow, and can close."], "caution": "Some of these results are doubtful; see the notes after them.", "structure": {"cell": {"a": 5.474, "b": 4.066, "c": 7.017, "beta": 89.06}, "sites": [["Ag", "2e", 0.2242, 0.25, 0.118], ["Te", "2e", 0.2032, 0.25, 0.6109], ["O", "2e", 0.897, 0.25, 0.4299], ["O", "2e", 1.0034, 0.25, 0.8223], ["F", "2e", 0.4886, 0.25, 0.8188]], "relaxed_in": "r²SCAN+rVV10", "starting_structure": "a calculated one from the Alexandria database"}, "values": {"electron_mass_mₑ": 0.65, "electron_masses_by_direction_mₑ": {"at 18° from [101]": 0.5, "at 4° from [10−1]": 0.64, "along b": 0.94}, "electron_density_of_states_mass_mₑ": 0.66, "effective_density_of_conduction_states_at_300_K_per_cm3": 1.3e+19, "conduction_bottom_at": "zone-boundary point k = (0, 0, 0.5)", "distance_to_the_next_conduction_band_eV": 2.14, "hole_mass_mₑ": 4.9, "hole_masses_by_direction_mₑ": {"along b": 2.5, "along a": 4.7, "along c": "over 50"}, "hole_density_of_states_mass_mₑ": 7.3, "effective_density_of_valence_states_at_300_K_per_cm3": 5e+20, "valence_top_at": "Γ", "distance_to_the_next_valence_band_eV": 0.03}, "ground_state": {"method": "r²SCAN+rVV10", "program": "dft", "energy_above_hull_meV_per_atom": 134, "magnetic_order": "none"}, "notes_on_the_results": {"notes": ["The valence band comes within 0.02 eV of its top at the zone-boundary point k = (0, 0, 0.5) too.", "Holes, whose edge lies at Γ: 2.52 mₑ along b, 4.74 along a and 270 along c, with a harmonic mean of 4.91. Their band comes within 0.02 eV of that edge at the zone-boundary point k = (0, 0, 0.5), where the gap counts as direct. Their density-of-states mass, with all bands and valleys, is 7.33 mₑ. At the edge's own wavevector, the next band lies 0.08 eV lower. Among the states within 0.1 eV of the edge, that vertical distance falls to about 0.03 eV.", "The gap of these bands, 1.79 eV, is well under HSE06's with spin–orbit coupling, 3.01, so their edges may be other states than the real ones, or have other shapes.", "The remaining notes are on the crystal's structure and ground state.", "The crystal's strongest bonds, judged by their lengths, formed layers before its relaxation, and now form a three-dimensional network."], "on_the_method": {"known_error": "We have no test on bands as narrow as its holes', whose masses depend strongly on the functional, and whose real carriers often hop as small polarons."}}, "run_times": {"this_property": ["r²SCAN+rVV10 single point with band energies, 5 runs (10 atoms, 72 k-points): from 7 s (bands at 102 k-points) to 11 s (bands at 320 k-points) on 16 vCPUs (AMD EPYC), summing to 41 s.", "r²SCAN+rVV10 single point with band energies (10 atoms, 72 k-points, bands at 1 k-point): 6 s on 4 vCPUs (AMD EPYC).", "BoltzTraP2, band interpolation and Boltzmann transport (10 atoms, 5 bands, 541 irreducible k-points): 6 s on 4 vCPUs (AMD EPYC).", "Together these used 12 vCPU-minutes."]}}